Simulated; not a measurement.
{"series": "A free film of a compound in the phase monoclinic (P2₁/c) with (011) faces, 3 layers of cations thick, at its crystal's own lattice, bare", "what_changes": "the compound", "about": "These values are gathered from the members' own records, and the series may have further members that aren't given here. A pair of members is compared in the methods that have both. The methods disagree on it if two put it in opposite orders, each by more than any stated margin, and it's otherwise too close to tell if one is within that margin. Signs are counted likewise. A percentage is null where the mean size is within the margin. Agreement between methods doesn't show that they're right.", "quantities": [{"quantity": "the mean surface energy of its two faces, in J/m²", "methods_and_checks": ["Single points, in VASP unless another code is named, on r²SCAN+rVV10 structures that the learned potential PET-MAD searched, at 0 K with static nuclei. One-shot HSE06 is HSE06's energy and levels on r²SCAN+rVV10's orbitals, without self-consistency. r²SCAN+rVV10's bare surface energies, as means over Wulff shapes, against 17 measured on oxides, nearly all by calorimetry on powders: 28% off on average (our mark is 25%), and 7 are too large in size; the changes between them are 79% off (mark 50%), and 37 of 49 go the right way. This missed our marks. The measurements disagree too: monoclinic ZrO2 has 3.45 J/m² by its heat of solution (Radha et al., 2009), and 1.93 by that of adsorbing water (Drazin and Castro, 2015). r²SCAN+rVV10's shifts of the outer atoms, against 18 from diffraction on TiO2, Al2O3, MgO and ZnO: 64% off on average (our mark is 40%), and 12 are too large in size; 16 of 18 have the right sign. This missed our marks. A search with twice the effort, from another seed, found a lower form, by over 0.02 J/m², in 0 of 40 bare films that keep their phase. The largest gain was 0.00 J/m², or 0% of their mean surface energy. The records give the forms so found, but a film with no such start may have missed as much."], "members": [{"member": "HfO2", "note": "Its cut leaves two unlike faces.", "r²SCAN+rVV10": 2.092, "r²SCAN": 1.857, "PBEsol": 1.741, "LDA": 1.994, "one-shot HSE06": 1.706, "HSE06": 1.701}, {"member": "ZrO2", "note": "Its cut leaves two unlike faces.", "r²SCAN+rVV10": 1.888, "r²SCAN": 1.672, "PBEsol": 1.582, "LDA": 1.834, "one-shot HSE06": 1.563, "HSE06": 1.562}, {"member": "Hf0.5Zr0.5O2", "note": "Its cut leaves two unlike faces.", "r²SCAN+rVV10": 1.97, "r²SCAN": 1.744, "PBEsol": 1.646, "LDA": 1.898, "one-shot HSE06": 1.616, "HSE06": 1.613}], "agreement": {"margin": 0.02, "all methods": {"on_each_member's_sign": {"agree": 3, "disagree": 0}, "on_each_pair's_order": {"agree": 3, "disagree": 0}}, "r²SCAN against r²SCAN+rVV10": {"on_each_member's_sign": {"agree": 3, "disagree": 0}, "on_each_pair's_order": {"agree": 3, "disagree": 0}, "mean_difference": -0.226, "mean_absolute_difference_as_percent_of_the_mean_size": 11.4, "mean_absolute_difference_in_changes_between_members_as_percent_of_their_mean_size": 9.3}, "PBEsol against r²SCAN+rVV10": {"on_each_member's_sign": {"agree": 3, "disagree": 0}, "on_each_pair's_order": {"agree": 3, "disagree": 0}, "mean_difference": -0.327, "mean_absolute_difference_as_percent_of_the_mean_size": 16.5, "mean_absolute_difference_in_changes_between_members_as_percent_of_their_mean_size": 22.1}, "LDA against r²SCAN+rVV10": {"on_each_member's_sign": {"agree": 3, "disagree": 0}, "on_each_pair's_order": {"agree": 3, "disagree": 0}, "mean_difference": -0.0747, "mean_absolute_difference_as_percent_of_the_mean_size": 3.8, "mean_absolute_difference_in_changes_between_members_as_percent_of_their_mean_size": 21.6}, "one-shot HSE06 against r²SCAN+rVV10": {"on_each_member's_sign": {"agree": 3, "disagree": 0}, "on_each_pair's_order": {"agree": 3, "disagree": 0}, "mean_difference": -0.355, "mean_absolute_difference_as_percent_of_the_mean_size": 17.9, "mean_absolute_difference_in_changes_between_members_as_percent_of_their_mean_size": 29.9}, "HSE06 against r²SCAN+rVV10": {"on_each_member's_sign": {"agree": 3, "disagree": 0}, "on_each_pair's_order": {"agree": 3, "disagree": 0}, "mean_difference": -0.358, "mean_absolute_difference_as_percent_of_the_mean_size": 18.1, "mean_absolute_difference_in_changes_between_members_as_percent_of_their_mean_size": 31.9}}}, {"quantity": "the film's energy over the compound's usual crystal, in meV per cation", "methods_and_checks": ["Single points, in VASP unless another code is named, on r²SCAN+rVV10 structures that the learned potential PET-MAD searched, at 0 K with static nuclei. One-shot HSE06 is HSE06's energy and levels on r²SCAN+rVV10's orbitals, without self-consistency. r²SCAN+rVV10's bare surface energies, as means over Wulff shapes, against 17 measured on oxides, nearly all by calorimetry on powders: 28% off on average (our mark is 25%), and 7 are too large in size; the changes between them are 79% off (mark 50%), and 37 of 49 go the right way. This missed our marks. The measurements disagree too: monoclinic ZrO2 has 3.45 J/m² by its heat of solution (Radha et al., 2009), and 1.93 by that of adsorbing water (Drazin and Castro, 2015). r²SCAN+rVV10's shifts of the outer atoms, against 18 from diffraction on TiO2, Al2O3, MgO and ZnO: 64% off on average (our mark is 40%), and 12 are too large in size; 16 of 18 have the right sign. This missed our marks. A search with twice the effort, from another seed, found a lower form, by over 0.02 J/m², in 0 of 40 bare films that keep their phase. The largest gain was 0.00 J/m², or 0% of their mean surface energy. The records give the forms so found, but a film with no such start may have missed as much."], "members": [{"member": "HfO2", "note": "Its cut leaves two unlike faces.", "r²SCAN+rVV10": 1622.4, "r²SCAN": 1439.7, "PBEsol": 1350.4, "LDA": 1546.2, "one-shot HSE06": 1323.2, "HSE06": 1319.3}, {"member": "ZrO2", "note": "Its cut leaves two unlike faces.", "r²SCAN+rVV10": 1490.1, "r²SCAN": 1319.7, "PBEsol": 1248.7, "LDA": 1447.5, "one-shot HSE06": 1233.5, "HSE06": 1232.9}, {"member": "Hf0.5Zr0.5O2", "note": "Its cut leaves two unlike faces.", "r²SCAN+rVV10": 1540.9, "r²SCAN": 1364.3, "PBEsol": 1287.4, "LDA": 1484.8, "one-shot HSE06": 1264.2, "HSE06": 1261.3}], "agreement": {"margin": 3.0, "all methods": {"on_each_member's_sign": {"agree": 3, "disagree": 0}, "on_each_pair's_order": {"agree": 3, "disagree": 0}}, "r²SCAN against r²SCAN+rVV10": {"on_each_member's_sign": {"agree": 3, "disagree": 0}, "on_each_pair's_order": {"agree": 3, "disagree": 0}, "mean_difference": -177.0, "mean_absolute_difference_as_percent_of_the_mean_size": 11.4, "mean_absolute_difference_in_changes_between_members_as_percent_of_their_mean_size": 9.3}, "PBEsol against r²SCAN+rVV10": {"on_each_member's_sign": {"agree": 3, "disagree": 0}, "on_each_pair's_order": {"agree": 3, "disagree": 0}, "mean_difference": -256.0, "mean_absolute_difference_as_percent_of_the_mean_size": 16.5, "mean_absolute_difference_in_changes_between_members_as_percent_of_their_mean_size": 23.1}, "LDA against r²SCAN+rVV10": {"on_each_member's_sign": {"agree": 3, "disagree": 0}, "on_each_pair's_order": {"agree": 3, "disagree": 0}, "mean_difference": -58.3, "mean_absolute_difference_as_percent_of_the_mean_size": 3.8, "mean_absolute_difference_in_changes_between_members_as_percent_of_their_mean_size": 25.4}, "one-shot HSE06 against r²SCAN+rVV10": {"on_each_member's_sign": {"agree": 3, "disagree": 0}, "on_each_pair's_order": {"agree": 3, "disagree": 0}, "mean_difference": -278.0, "mean_absolute_difference_as_percent_of_the_mean_size": 17.9, "mean_absolute_difference_in_changes_between_members_as_percent_of_their_mean_size": 32.2}, "HSE06 against r²SCAN+rVV10": {"on_each_member's_sign": {"agree": 3, "disagree": 0}, "on_each_pair's_order": {"agree": 3, "disagree": 0}, "mean_difference": -280.0, "mean_absolute_difference_as_percent_of_the_mean_size": 18.0, "mean_absolute_difference_in_changes_between_members_as_percent_of_their_mean_size": 34.7}}}, {"quantity": "the film's gap, in eV", "methods_and_checks": ["Single points, in VASP unless another code is named, on r²SCAN+rVV10 structures that the learned potential PET-MAD searched, at 0 K with static nuclei. One-shot HSE06 is HSE06's energy and levels on r²SCAN+rVV10's orbitals, without self-consistency. The crystals' ionisation energies in HSE06, one-shot or self-consistent, against 9 from photoemission on oxides and GaN: 7% off on average (our mark is 10%), and 3 are too large in size; the changes between them are 71% off (mark 50%), and 24 of 27 go the right way. This missed our marks. A search with twice the effort, from another seed, found a lower form, by over 0.02 J/m², in 0 of 40 bare films that keep their phase. The largest gain was 0.00 J/m², or 0% of their mean surface energy. The records give the forms so found, but a film with no such start may have missed as much. One-shot gaps are wider than self-consistent ones by 10% in TiO2, 32% in CeO2, and within 5% of them in our other compounds that had both."], "members": [{"member": "HfO2", "note": "Its cut leaves two unlike faces.", "r²SCAN+rVV10": 3.95, "one-shot HSE06": 5.06, "HSE06": 4.92}, {"member": "ZrO2", "note": "Its cut leaves two unlike faces.", "r²SCAN+rVV10": 3.86, "one-shot HSE06": 5.0, "HSE06": 4.87}, {"member": "Hf0.5Zr0.5O2", "note": "Its cut leaves two unlike faces.", "r²SCAN+rVV10": 3.83, "one-shot HSE06": 4.97, "HSE06": 4.84}], "agreement": {"margin": 0.05, "all methods": {"on_each_member's_sign": {"agree": 3, "disagree": 0}, "on_each_pair's_order": {"agree": 1, "disagree": 0, "too_close_to_tell": 2}}, "one-shot HSE06 against r²SCAN+rVV10": {"on_each_member's_sign": {"agree": 3, "disagree": 0}, "on_each_pair's_order": {"agree": 2, "disagree": 0, "too_close_to_tell": 1}, "mean_difference": 1.13, "mean_absolute_difference_as_percent_of_the_mean_size": 29.1, "mean_absolute_difference_in_changes_between_members_as_percent_of_their_mean_size": 25.0}, "HSE06 against r²SCAN+rVV10": {"on_each_member's_sign": {"agree": 3, "disagree": 0}, "on_each_pair's_order": {"agree": 1, "disagree": 0, "too_close_to_tell": 2}, "mean_difference": 0.997, "mean_absolute_difference_as_percent_of_the_mean_size": 25.7, "mean_absolute_difference_in_changes_between_members_as_percent_of_their_mean_size": 33.3}}}, {"quantity": "the crystal's ionisation energy through the film's faces, as their mean, in eV", "methods_and_checks": ["Single points, in VASP unless another code is named, on r²SCAN+rVV10 structures that the learned potential PET-MAD searched, at 0 K with static nuclei. One-shot HSE06 is HSE06's energy and levels on r²SCAN+rVV10's orbitals, without self-consistency. The crystals' ionisation energies in HSE06, one-shot or self-consistent, against 9 from photoemission on oxides and GaN: 7% off on average (our mark is 10%), and 3 are too large in size; the changes between them are 71% off (mark 50%), and 24 of 27 go the right way. This missed our marks. A search with twice the effort, from another seed, found a lower form, by over 0.02 J/m², in 0 of 40 bare films that keep their phase. The largest gain was 0.00 J/m², or 0% of their mean surface energy. The records give the forms so found, but a film with no such start may have missed as much. One-shot gaps are wider than self-consistent ones by 10% in TiO2, 32% in CeO2, and within 5% of them in our other compounds that had both."], "members": [{"member": "HfO2", "note": "Its cut leaves two unlike faces.", "r²SCAN+rVV10": 6.88, "one-shot HSE06": 7.61, "HSE06": 7.58}, {"member": "ZrO2", "note": "Its cut leaves two unlike faces.", "r²SCAN+rVV10": 6.76, "one-shot HSE06": 7.49, "HSE06": 7.45}, {"member": "Hf0.5Zr0.5O2", "note": "Its cut leaves two unlike faces.", "r²SCAN+rVV10": 6.81, "one-shot HSE06": 7.55, "HSE06": 7.51}], "agreement": {"margin": 0.05, "all methods": {"on_each_member's_sign": {"agree": 3, "disagree": 0}, "on_each_pair's_order": {"agree": 2, "disagree": 0, "too_close_to_tell": 1}}, "one-shot HSE06 against r²SCAN+rVV10": {"on_each_member's_sign": {"agree": 3, "disagree": 0}, "on_each_pair's_order": {"agree": 2, "disagree": 0, "too_close_to_tell": 1}, "mean_difference": 0.733, "mean_absolute_difference_as_percent_of_the_mean_size": 10.8, "mean_absolute_difference_in_changes_between_members_as_percent_of_their_mean_size": 8.3}, "HSE06 against r²SCAN+rVV10": {"on_each_member's_sign": {"agree": 3, "disagree": 0}, "on_each_pair's_order": {"agree": 2, "disagree": 0, "too_close_to_tell": 1}, "mean_difference": 0.697, "mean_absolute_difference_as_percent_of_the_mean_size": 10.2, "mean_absolute_difference_in_changes_between_members_as_percent_of_their_mean_size": 8.3}}}, {"quantity": "the mean surface stress, in N/m", "methods_and_checks": ["Single points, in VASP unless another code is named, on r²SCAN+rVV10 structures that the learned potential PET-MAD searched, at 0 K with static nuclei. One-shot HSE06 is HSE06's energy and levels on r²SCAN+rVV10's orbitals, without self-consistency. It hasn't been checked against measurements. A search with twice the effort, from another seed, found a lower form, by over 0.02 J/m², in 0 of 40 bare films that keep their phase. The largest gain was 0.00 J/m², or 0% of their mean surface energy. The records give the forms so found, but a film with no such start may have missed as much."], "members": [{"member": "HfO2", "note": "Its cut leaves two unlike faces.", "r²SCAN+rVV10": 1.97}, {"member": "ZrO2", "note": "Its cut leaves two unlike faces.", "r²SCAN+rVV10": 1.8}, {"member": "Hf0.5Zr0.5O2", "note": "Its cut leaves two unlike faces.", "r²SCAN+rVV10": 1.82}]}]}